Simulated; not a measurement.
{"formula": "Bi2Sn3Se6", "space_group": "R-3m", "property": "orbital make-up of the electronic states", "method": {"name": "r²SCAN+rVV10, with Löwdin's projections of the states", "program": "our DFT code", "known_error": "In our tests on 61 crystals, our DFT code and VASP agreed within 0.05 eV on a centre and 1 point on a share nine times in ten, but another choice of orbitals often changes a share by 10 to 60% of itself, and typically moves a centre by 0.1 eV, or by 0.3 for an early metal's d and 0.7 for a metal's p."}, "notes": ["Our DFT code projects the states on free atoms' orbitals, made orthogonal by Löwdin's method, and our own script averages over energy, so counts and shares are approximate.", "A shell's centre is the mean energy of the middle 80% of its filled states, over all its element's atoms, and its marks are the means around their 10% and 90% points. Its count includes its share of the bonds, so a formally empty shell has one too.", "Energies are from the valence-band top, and states are counted down to −17 eV. A shell may have gaps between its marks, so its centre is a mean and needn't be a level. Weight in a distant band can pull a mark far out, and the centre too.", "The shares of the highest filled and the lowest empty state are means over any states that are degenerate with them. Those within 0.3 eV can differ, since a flatter band nearby can outweigh that state.", "The rest of the states lies in shells that aren't named, such as most elements' outer s, or in no orbital, as between the atoms.", "These states are calculated without spin–orbit coupling, which would split Bi 6p, Se 4p and Sn 5p, and could mix or swap the make-up of the band edges.", "The remaining notes are on the crystal's structure and ground state.", "Without spin–orbit coupling, the gap in r²SCAN+rVV10 of a compound of Pb, Bi or Po can be far wider than the real one, as it is in PbTe and Bi₂Te₃.", "With spin–orbit coupling a gap in r²SCAN+rVV10 is usually too narrow, so it needn't be nearer the real one than the gap without."], "values": {"filled_shells": {"Bi 6s": {"electrons_per_atom": 2.0, "centre_eV": -10.95, "lower_mark_eV": -14.2, "upper_mark_eV": -4.7}, "Bi 6p": {"electrons_per_atom": 2.4, "centre_eV": null, "lower_mark_eV": null, "upper_mark_eV": -2.1}, "Sn 5s": {"electrons_per_atom": 1.9, "centre_eV": -6.0, "lower_mark_eV": -8.9, "upper_mark_eV": -0.8}, "Sn 5p": {"electrons_per_atom": 1.7, "centre_eV": null, "lower_mark_eV": null, "upper_mark_eV": -1.6}, "Se 4p": {"electrons_per_atom": 4.5, "centre_eV": -3.08, "lower_mark_eV": -6.1, "upper_mark_eV": -1.1}}, "shares_within_0.3_eV_of_the_valence_band_top_percent": {"Se 4p": 54, "Sn 5s": 24, "Sn 5p": 9, "Bi 6p": 6, "Bi 6s": 2, "the rest": 5}, "shares_within_0.3_eV_of_the_conduction_band_bottom_percent": {"Sn 5p": 41, "Bi 6p": 29, "Se 4p": 9, "Sn 5s": 1, "the rest": 20}, "shares_of_the_highest_filled_state_percent": {"Se 4p": 59, "Sn 5s": 25, "Sn 5p": 4, "Bi 6s": 4, "Bi 6p": 4, "the rest": 4}, "shares_of_the_lowest_empty_state_percent": {"Sn 5p": 48, "Bi 6p": 24, "Se 4p": 3, "Sn 5s": 1, "the rest": 24}}, "structure": {"cell": {"a": 4.19, "c": 60.455}, "sites": [["Bi", "6c", 0, 0, 0.4522], ["Sn", "3a", 0, 0, 0], ["Sn", "6c", 0, 0, 0.2751], ["Se", "6c", 0, 0, 0.0867], ["Se", "6c", 0, 0, 0.1894], ["Se", "6c", 0, 0, 0.3623]], "relaxed_in": "r²SCAN+rVV10", "starting_structure": "a calculated one, made by putting other elements into a structure from the Materials Project or the Crystallography Open Database and relaxing it with the learned potential PET-OMat"}, "ground_state": {"method": "r²SCAN+rVV10", "program": "our DFT code", "energy_above_hull_meV_per_atom": 22, "magnetic_order": "none"}, "notes_on_the_results": {"notes": ["Part of Bi 6p lies far down, among the s bands, which pull its lower mark down to −11.1 eV, and can pull its centre too, which comes out at −4.33 eV, so neither is given as a value.", "Part of Sn 5p lies far down, among the s bands, which pull its lower mark down to −13.0 eV, and can pull its centre too, which comes out at −4.49 eV, so neither is given as a value."]}, "run_times": {"this_property": ["Our DFT code, r²SCAN+rVV10 single point with density of states (11 atoms, 8×8×8 k-mesh, 15×15×15 k-mesh for the density of states): 54 s on 16 vCPUs (AMD EPYC)."]}}